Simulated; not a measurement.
{"formula": "Ba(OH)Br", "space_group": "Pnma", "property": "Bader charges", "method": {"name": "r²SCAN, with Bader's analysis of the density", "program": "our DFT code", "known_error": "In our tests on over 100 crystals, our DFT code's and VASP's mean charges of an element differed by 0.01 e in the median, and by about 0.3 e at most, in perchlorates, where our DFT code's match a calculation with all the electrons."}, "notes": ["A Bader charge is not an oxidation state: in a salt it's usually smaller, and in an alloy it also counts how the atoms share the space.", "Our own script averages the atoms' charges, and gives any maximum of the density on a bond between two like atoms of a non-metal or metalloid to those atoms.", "The remaining notes are on the crystal's structure and ground state.", "The gap in r²SCAN is typically 20 to 30% too narrow, by our tests."], "values": {"mean_charges_e": {"Ba": 1.6, "O": -1.33, "H": 0.53, "Br": -0.81}, "mean_basin_volumes_Å3": {"Ba": 26.6, "O": 17.9, "H": 3.2, "Br": 40.2}}, "structure": {"cell": {"a": 7.606, "b": 4.391, "c": 10.523}, "sites": [["Ba", "4c", 0.1966, 0.25, 0.0919], ["O", "4c", 0.3612, 0.25, 0.4624], ["H", "4c", 0.2645, 0.25, 0.4032], ["Br", "4c", 0.4654, 0.25, 0.8227]], "relaxed_in": "r²SCAN", "starting_structure": "a calculated one from the Materials Project"}, "ground_state": {"method": "r²SCAN", "program": "our DFT code", "energy_above_hull_meV_per_atom": 0, "magnetic_order": "none"}, "run_times": {"this_property": ["Our DFT code, r²SCAN single point with Bader charges (16 atoms, 120 k-points): 20 s on 4 vCPUs (AMD EPYC)."]}}